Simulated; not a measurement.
{"formula": "VGa12Al6", "space_group": "R-3", "property": "orbital make-up of the electronic states", "method": {"name": "r²SCAN, with Löwdin's projections of the states", "program": "our DFT code", "known_error": "In our tests on 61 crystals, our DFT code and VASP agreed within 0.05 eV on a centre and 1 point on a share nine times in ten, but another choice of orbitals often changes a share by 10 to 60% of itself, and typically moves a centre by 0.1 eV, or by 0.3 for an early metal's d and 0.7 for a metal's p."}, "notes": ["Our DFT code projects the states on free atoms' orbitals, made orthogonal by Löwdin's method, and our own script averages over energy, so counts and shares are approximate.", "A shell's centre is the mean energy of the middle 80% of its filled states, over all its element's atoms, and its marks are the means around their 10% and 90% points. Its count includes its share of the bonds, so a formally empty shell has one too.", "Energies are from the Fermi level, and states are counted down to −17 eV. A shell may have gaps between its marks, so its centre is a mean and needn't be a level. Weight in a distant band can pull a mark far out, and the centre too.", "Densities of states are of both spins, and are converged to about 5%, except beside narrow peaks and in dips. Those at the Fermi level are averaged over about 0.1 eV, so beside a steep edge they take in its tail.", "The rest of the states lies in shells that aren't named, such as most elements' outer s, or in no orbital, as between the atoms. Most metals' empty p shells aren't projected on, so their neighbours' counts and shares take in part of that weight."], "caution": "The crystal's structure or ground state is in some doubt; see the notes after the results.", "values": {"filled_shells": {"V 3d": {"electrons_per_atom": 4.3, "centre_eV": -1.67, "lower_mark_eV": -4.8, "upper_mark_eV": -0.4}, "Ga 4s": {"electrons_per_atom": 1.1, "centre_eV": -6.03, "lower_mark_eV": -10.1, "upper_mark_eV": -1.5}, "Ga 4p": {"electrons_per_atom": 2.0, "centre_eV": -3.91, "lower_mark_eV": -8.8, "upper_mark_eV": -0.8}, "Al 3p": {"electrons_per_atom": 1.9, "centre_eV": -4.49, "lower_mark_eV": -9.2, "upper_mark_eV": -0.9}}, "states_at_the_fermi_level_per_eV_per_atom": 0.26, "mean_states_per_eV_per_atom_in_ranges_from_the_fermi_level": {"−1.5 to 0 eV": 0.42, "−0.3 to 0 eV": 0.31, "0 to 0.3 eV": 0.28, "0 to 1.5 eV": 0.38}, "shares_at_the_fermi_level_percent": {"Ga 4p": 42, "Al 3p": 19, "V 3d": 15, "Ga 4s": 15, "the rest": 9}, "states_at_the_fermi_level_per_eV_per_atom_of_its_element": {"V 3d": 0.78, "Ga 4s": 0.062, "Ga 4p": 0.18, "Al 3p": 0.16}}, "structure": {"cell": {"a": 10.611, "c": 10.236}, "sites": [["V", "3a", 0, 0, 0], ["Ga", "18f", -0.0455, 0.1273, 0.7909], ["Ga", "18f", 0.0087, 0.2012, 0.4193], ["Al", "18f", 0.056, 0.5727, 0.6203]], "relaxed_in": "r²SCAN", "starting_structure": "a calculated one from the Alexandria database"}, "ground_state": {"method": "r²SCAN", "program": "our DFT code", "energy_above_hull_meV_per_atom": 75, "magnetic_order": "none"}, "notes_on_the_results": {"notes": ["Within 1.5 eV of the Fermi level the density of states, per eV and atom and averaged over about 0.1 eV, is highest (0.50) at −1.10 eV. Within 1.5 eV of the Fermi level it is lowest (0.26) at the Fermi level.", "The remaining notes are on the crystal's structure and ground state.", "The crystal's relaxation moved far from the starting structure."]}, "run_times": {"this_property": ["Our DFT code, r²SCAN single point with density of states (19 atoms, 5×5×5 k-mesh, 10×10×10 k-mesh for the density of states): 24 s on 16 vCPUs (AMD EPYC)."]}}